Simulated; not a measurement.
{"formula": "LaBi5O9", "space_group": "Cm", "property": "electronic permittivity and Born charges", "method": {"name": "HSE06 perturbation theory, with the ions held, on the structure from r²SCAN+rVV10", "program": "dft", "known_error": "In our tests of HSE06 on 19 crystals without moments, the electronic permittivity was typically 2% from the measured one, and at worst 35% too low."}, "notes": ["The indices and the reflectance, at normal incidence, hold well below the gap and above the vibrations, and the polarisability is by Clausius and Mossotti's relation. A single permittivity is a mean over directions, and the single index and the reflectance follow from the mean electronic permittivity. The principal indices are listed lowest first, and the birefringence is their spread.", "Tensors have x along a and y in the plane of a and b, and a Born tensor is that of the atom at its site's listed position, with a row for each direction of the field. An element's sites are numbered in the structure's order.", "The values leave out spin–orbit coupling.", "The remaining notes are on the crystal's structure and ground state.", "The gap in r²SCAN+rVV10 is typically 20 to 30% too narrow, by our tests."], "caution": "Some of these results are doubtful; see the notes after them.", "values": {"electronic_permittivity": 5.66, "refractive_index": 2.38, "principal_refractive_indices": [2.34, 2.39, 2.409], "birefringence": 0.069, "reflectance_below_the_gap": 0.167, "electronic_polarisability_Å3_per_formula_unit": 35.8, "electronic_permittivity_tensor": [[5.48, 0, 0.04], [0, 5.81, 0], [0.04, 0, 5.71]], "born_charges_e": [{"site": "La", "mean": 4.28, "tensor": [[4.66, 0, -0.13], [0, 3.91, 0], [-0.11, 0, 4.28]]}, {"site": "Bi1", "mean": 4.22, "tensor": [[3.65, 0, 0.85], [0, 3.74, 0], [0.91, 0, 5.28]]}, {"site": "Bi2", "mean": 4.05, "tensor": [[3.73, 0, 0.65], [0, 3.75, 0], [0.89, 0, 4.66]]}, {"site": "Bi3", "mean": 4.88, "tensor": [[4.95, 0, 0.25], [0, 5.19, 0], [0.32, 0, 4.5]]}, {"site": "Bi4", "mean": 4.38, "tensor": [[4.03, 0, -0.74], [0, 5.62, 0], [-0.85, 0, 3.5]]}, {"site": "Bi5", "mean": 4.13, "tensor": [[4.46, 0, -0.66], [0, 4.36, 0], [-0.72, 0, 3.57]]}, {"site": "O1", "mean": -2.85, "tensor": [[-3.25, 0, 0.15], [0, -3.16, 0], [-0.02, 0, -2.14]]}, {"site": "O2", "mean": -3.19, "tensor": [[-2.65, 0, 0.26], [0, -3.13, 0], [0.29, 0, -3.79]]}, {"site": "O3", "mean": -3.4, "tensor": [[-2.58, 0, -0.1], [0, -3.76, 0], [-0.11, 0, -3.88]]}, {"site": "O4", "mean": -3.03, "tensor": [[-2.27, 0, 0.29], [0, -3.15, 0], [0.39, 0, -3.68]]}, {"site": "O5", "mean": -2.69, "tensor": [[-3.52, 0, -0.22], [0, -2.15, 0], [-0.43, 0, -2.41]]}, {"site": "O6", "mean": -2.63, "tensor": [[-3.14, 0, -0.5], [0, -1.9, 0], [-0.41, 0, -2.87]]}, {"site": "O7", "mean": -2.69, "tensor": [[-2.38, 0, -0.13], [0, -3.49, 0], [-0.11, 0, -2.21]]}, {"site": "O8", "mean": -2.72, "tensor": [[-1.89, 0, 0.12], [0, -3.44, 0], [-0.01, 0, -2.84]]}, {"site": "O9", "mean": -2.72, "tensor": [[-3.8, 0, -0.07], [0, -2.41, 0], [-0.04, 0, -1.96]]}]}, "structure": {"cell": {"a": 18.381, "b": 3.945, "c": 6.868, "beta": 98.83}, "sites": [["La", "2a", 0, 0, 0], ["Bi", "2a", 0.1603, 0, 0.4191], ["Bi", "2a", 0.3268, 0, 0.0875], ["Bi", "2a", 0.494, 0, 0.5027], ["Bi", "2a", 0.6639, 0, 0.8799], ["Bi", "2a", 0.8231, 0, 0.6035], ["O", "2a", 0.0418, 0, 0.3732], ["O", "2a", 0.133, 0, 0.0575], ["O", "2a", 0.2248, 0, 0.7384], ["O", "2a", 0.3374, 0, 0.4284], ["O", "2a", 0.4417, 0, 0.1295], ["O", "2a", 0.5451, 0, 0.8274], ["O", "2a", 0.6304, 0, 0.541], ["O", "2a", 0.8439, 0, 0.9406], ["O", "2a", 0.9374, 0, 0.6509]], "relaxed_in": "r²SCAN+rVV10", "starting_structure": "a calculated one from the Alexandria database"}, "ground_state": {"method": "r²SCAN+rVV10", "program": "dft", "energy_above_hull_meV_per_atom": 76, "magnetic_order": "none"}, "notes_on_the_results": {"notes": ["Those differ slightly, which adds to the error of any difference between the runs, and can by itself fail a check.", "The field's k-mesh was a little too coarse. So HSE06's response is corrected by two thirds of the change that r²SCAN shows from that mesh to a converged one, since HSE06's electronic permittivity changed by about that share in our tests. Uncorrected, the mean electronic permittivity is 5.61.", "Light that passes straight through the layers has indices of 2.385 and 2.409, which differ by 0.024.", "The structure's stability wasn't tested in HSE06. In r²SCAN+rVV10 a vibration at Γ is imaginary, at 116i cm⁻¹."]}, "run_times": {"this_property": ["HSE06 single point (15 atoms, 25 k-points): 19 s on 16 vCPUs (AMD EPYC).", "HSE06 DFPT permittivity and Born charges with their ground state (15 atoms, 25 k-points): 13 min on 16 vCPUs (AMD EPYC).", "r²SCAN DFPT permittivity and Born charges with their ground state (15 atoms, 25 k-points): 62 s on 16 vCPUs (AMD EPYC).", "r²SCAN DFPT permittivity and Born charges with their ground state (15 atoms, 80 k-points, further k-points of its own for the field's response): 37 s on 16 vCPUs (AMD EPYC).", "Together these used 4.1 vCPU-hours."]}}